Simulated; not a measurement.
{"material": "amorphous Hf₅₀Mg₂₆Al₂₄ oxynitride with 50% N", "nominal_atomic_percent": {"Al": 10.45, "Hf": 21.78, "Mg": 11.32, "N": 28.22, "O": 28.22}, "how_its_cells_were_made": "The learned potential PET-MAD-S 1.6 cooled 6 melts of about 101 atoms (starting temperature 4100 to 4400 K) at 91 to 98 K/ps, with its pressure corrected to DFT's, to 45% of their starting temperature, and then to 300 K in a few ps. VASP, in r²SCAN+rVV10 without spin, then relaxed each glass's atoms and volume at 0 K. Springs kept the hot anions from pairing. So fast a quench leaves more disorder than a real glass has, and the composition may really crystallise or unmix.", "cell": "Number 2 of 6. One cell's values scatter about the glass's.", "atoms_in_the_cell": {"Al": 11, "Hf": 22, "Mg": 12, "N": 29, "O": 29}, "structure": {"method": "A learned potential's quench, last relaxed in r²SCAN+rVV10 by our DFT code.", "cubic_cell_side_angstrom": 10.77, "positions_angstrom": {"Al": [[4.33, 1.9, 10.48], [0.88, 6.38, 1.89], [10.61, 9.16, 1.44], [10.53, 0.98, 9.79], [7.02, 4.09, 10.58], [10.42, 1.28, 2.08], [4.2, 4.11, 4.24], [9.67, 4.14, 1.64], [6.65, 2.88, 5.28], [8.01, 7.68, 2.38], [7.04, 5.18, 8.2]], "Hf": [[6.97, 1.94, 1.76], [3.55, 4.55, 8.6], [5.85, 6.9, 0.23], [9.45, 3.28, 8.07], [1.13, 3.98, 10.64], [5.5, 9.78, 1.32], [4.16, 1.57, 6.91], [3.64, 9.46, 5.64], [8.24, 9.71, 10.18], [1.15, 1.33, 7.36], [7.07, 8.54, 7.35], [0.24, 9.01, 7.66], [0.94, 0.03, 4.51], [4.03, 1.17, 3.83], [8.71, 0.22, 7.01], [4.73, 9.94, 9.14], [6.82, 10.44, 4.21], [9.3, 2.53, 4.53], [2.83, 7.05, 10.72], [8.97, 5.86, 5.98], [7.33, 5.17, 3.5], [0.68, 5.95, 7.9]], "Mg": [[1.66, 3.51, 2.98], [2.03, 9.94, 10.46], [4.03, 4.21, 1.12], [2.3, 6.51, 5.02], [2.65, 8.41, 2.73], [6.91, 1.53, 9.22], [5.38, 6.18, 6.21], [3.26, 7.58, 7.71], [1.89, 3.99, 6.16], [5.24, 7.28, 3.24], [10.32, 7.92, 4.42], [9.5, 6.67, 10.22]], "N": [[10.68, 0.12, 0.67], [10.53, 10.39, 6.14], [9.0, 8.36, 0.86], [2.68, 5.76, 7.02], [8.88, 1.08, 8.9], [6.91, 6.2, 1.84], [0.96, 10.67, 8.78], [5.63, 0.68, 2.67], [8.04, 3.98, 5.83], [5.71, 2.97, 0.45], [4.36, 7.95, 1.43], [6.34, 8.8, 10.16], [1.36, 8.1, 1.1], [10.46, 5.48, 0.8], [6.7, 8.9, 2.88], [8.6, 6.77, 4.09], [3.29, 8.48, 9.45], [4.43, 5.64, 10.36], [0.41, 1.8, 3.76], [8.89, 9.13, 8.26], [2.68, 2.81, 7.6], [2.47, 0.85, 5.7], [4.05, 0.11, 0.09], [4.84, 2.69, 5.28], [5.13, 10.75, 5.2], [0.26, 2.73, 9.22], [7.37, 6.56, 7.03], [5.43, 5.45, 4.29], [1.85, 5.47, 9.52]], "O": [[9.44, 4.16, 3.37], [6.57, 10.55, 8.04], [9.49, 5.31, 8.49], [7.27, 5.75, 9.91], [2.8, 10.23, 3.56], [3.73, 10.44, 7.52], [10.53, 7.21, 6.35], [2.49, 4.55, 4.47], [1.99, 8.55, 6.52], [10.03, 2.04, 6.54], [4.98, 8.13, 6.88], [7.76, 9.44, 5.75], [3.68, 7.82, 4.39], [7.69, 1.33, 5.4], [0.21, 2.9, 1.47], [10.66, 9.51, 3.22], [0.25, 7.55, 9.04], [7.47, 3.5, 8.87], [4.98, 1.74, 8.82], [3.68, 3.01, 2.83], [2.19, 5.1, 1.62], [1.04, 6.93, 3.57], [10.77, 4.49, 6.52], [3.0, 3.09, 10.53], [7.02, 3.09, 3.52], [8.26, 3.46, 0.89], [8.76, 1.3, 2.79], [7.14, 0.43, 0.36], [5.36, 4.87, 7.72]]}}, "density": {"method": "The volume that VASP's r²SCAN+rVV10 gave after the learned potential's quench.", "known_error": "It was 4% from the measured density (root mean square) in 45 oxide glasses and dense films.", "g_per_cm3": 7.16}, "thermal_conductivity": {"method": "Calculated by the harmonic theory of Allen and Feldman, in r²SCAN+rVV10 without spin, by our plane-wave PAW DFT code. That relaxed the cell's atoms again at its volume, to 0.003 eV/Å, and found its force constants by perturbation theory, at 500 eV and Γ. They were interpolated to 4×4×4 wavevectors, with the long-ranged forces of the Born charges. A mode's diffusivity sums its couplings to the others by the heat flux, and we gave that sum's delta function a Gaussian's standard deviation of 1.2 meV, which is four spacings of the lower half of the modes. The modes have Bose–Einstein statistics, and the structure is frozen at every temperature. Anharmonicity, the long free paths of sound waves, any electrons' heat and a film's interfaces are left out.", "known_error": "It usually reads low, and it failed its check on films. For about 55 bulk oxide glasses at room temperature, it gave a median 0.8 of the measured value, and 0.65 to 1.1 for eight in ten. About a quarter of those were measured as diffusivities, which we multiplied by our own heat capacities. For 19 oxide and nitride films the median was 0.8 too, but that range was 0.5 to 1.6, and it predicted the changes between one laboratory's films no better than assuming none. In–Zn and In–Ga–Zn oxides read 0.45 to 0.75, and no oxide of Hf or Zr could be checked. Other temperatures are nearly unchecked, and the cold values can be much lower still, as Si₃N₄'s was at 100 K.", "at_300_k_w_per_m_k": 0.845, "along_x_y_and_z_at_300_k_w_per_m_k": [0.803, 0.924, 0.807], "by_temperature_w_per_m_k": {"100 K": 0.378, "150 K": 0.546, "200 K": 0.677, "250 K": 0.774, "300 K": 0.845, "400 K": 0.934, "500 K": 0.985, "600 K": 1.02}}, "dielectric_response": {"method": "Perturbation theory in r²SCAN+rVV10 by our DFT code, on a shifted 2×2×2 mesh, with the ions' part from the harmonic modes at Γ. One soft mode can dominate that part in a cell.", "known_error": "These weren't themselves checked against measurements. In 356 oxide cells both constants were a median 2% above those of a method in VASP, whose static constant erred by about 25% against measured oxides. That one was 1.6 to 1.8 times too high for five of nine films with much La or Zr, and only 0.4 to 0.6 of the four highest measured constants, those of Nb₂O₅, SrTa₂O₆, LaLuO₃ and a bismuth borate.", "electronic_dielectric_constant": 4.99, "static_dielectric_constant": 22.1, "mean_born_charges_e": {"Al": 2.8, "Hf": 4.56, "Mg": 2.11, "N": -2.94, "O": -2.46}}, "run_times": ["r²SCAN+rVV10 relaxation, perturbation theory with a field and Allen–Feldman sums in our DFT code (103 atoms): 712 s on 16 vCPUs (AMD EPYC)."]}